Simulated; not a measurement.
{"formula": "VFeAlC", "space_group": "P-3m1", "property": "plasma frequency and Fermi velocity", "method": {"name": "r²SCAN", "program": "The DFT code and BoltzTraP2 26.3.1", "known_error": "In our tests on 28 metals, its plasma frequencies missed the measured ones by 13% in the median and were mostly too high, most of all in the magnets Fe and FeSn, at 1.7 and 2.6 times the measured."}, "notes": ["BoltzTraP2 interpolated the bands from 2893 irreducible k-points. The sums over the Fermi surface are at 300 K, without spin–orbit coupling. The plasma frequency is Drude's, unscreened. All electrons are taken to have one mean free path λ, which isn't calculated. Correlations that make electrons heavier are left out.", "These are the figures of the magnetic order that is given, and can change much with that order.", "The remaining notes are on the crystal's structure and ground state.", "r²SCAN puts the magnetic metals Cr, Fe and Co too low in energy beside many of their compounds, so one that has been made can seem unstable, most of all where that element is among its competing phases.", "r²SCAN can give a metal moments that are too large, or that the real one lacks, and can choose the wrong order."], "caution": "The crystal's structure or ground state is in some doubt; see the notes after the results.", "values": {"plasma_frequency_eV": 3.07, "rms_fermi_velocity_1e5_m_per_s": 2.79, "resistivity_times_mean_free_path_1e-16_ohm_m2": 15.9, "lowest_plasma_frequency_eV": 0.52, "highest_plasma_frequency_eV": 3.74, "resistivity_times_mean_free_path_along_best_axis_1e-16_ohm_m2": 10.7, "resistivity_times_mean_free_path_along_worst_axis_1e-16_ohm_m2": 375}, "structure": {"cell": {"a": 2.849, "c": 12.759}, "sites": [["V", "2d", "1/3", "2/3", 0.0895], ["Fe", "2d", "1/3", "2/3", 0.4187], ["Al", "2d", "1/3", "2/3", 0.7421], ["C", "1a", 0, 0, 0], ["C", "1b", 0, 0, 0.5]], "relaxed_in": "r²SCAN", "starting_structure": "a guess, made by putting other elements into a known structure and scaling its cell"}, "ground_state": {"method": "r²SCAN", "program": "dft", "energy_above_hull_meV_per_atom": 166, "magnetic_order": "antiferromagnetic", "kind_of_order_is_decided_in_this_method": false}, "notes_on_the_results": {"notes": ["The plasma frequency is 3.74 eV in the ab plane and 0.52 along c, with a root mean square of 3.07. On their own k-mesh, these sums have 0.52 states per eV and atom at the Fermi level.", "The resistivity times λ is 10.7 × 10⁻¹⁶ Ω m² in the ab plane and 375 along c, with a harmonic mean of 15.9.", "The remaining notes are on the crystal's structure and ground state.", "The magnetic order is undecided, since the lowest states are too close to rank with confidence."]}, "run_times": {"this_property": ["r²SCAN single point with band energies, 14 runs (16 atoms, 800 k-points, spin-polarised): from 19 s (bands at 60 k-points) to 68 s (bands at 578 k-points) on 16 vCPUs (AMD EPYC), summing to 8.6 min.", "BoltzTraP2, band interpolation and Boltzmann transport, 5 runs (16 atoms): from 5 s (18 bands, 122 irreducible k-points) to 60 s (18 bands, 2,893 irreducible k-points) on 4 vCPUs (AMD EPYC), summing to 94 s.", "Together these used 2.4 vCPU-hours."]}}